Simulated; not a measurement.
{"formula": "LuH2", "space_group": "Fm-3m", "property": "sound speeds, the Debye temperature, and rough estimates of the thermal conductivity", "method": {"name": "Christoffel's equation for sound, starting from the crystal as relaxed in PBE+D3", "program": "dft", "run_in": "PBE+D3", "by_quantity": ["Debye temperature, longitudinal speed of sound, transverse speed of sound: PBE+D3, from the elastic constants"], "in_general": "The elastic constants, from strained cells in the ground state's own method, give the speeds and the Debye temperature. Cahill's model gives the conductivity of a glass, and Slack's formula a rough one for the crystal, with no scattering calculated and the anharmonicity guessed from Poisson's ratio. In our test on 51 measured crystals, with r²SCAN's elastic constants, Slack's was typically off by a factor of 2.6, either way. The ground state's own program gives the stresses. Our own scripts fit the elastic constants to them, and apply the published formulas."}, "structure": {"cell": {"a": 4.964}, "sites": [["Lu", "4a", 0, 0, 0], ["H", "8c", 0.25, 0.25, 0.25]], "relaxed_in": "PBE+D3", "starting_structure": "a measured one from the Crystallography Open Database"}, "values": {"longitudinal_sound_speed_of_a_polycrystal_in_km/s": 4.32, "shear_sound_speed_of_a_polycrystal_in_km/s": 2.54, "Debye_mean_of_the_sound_speeds_in_km/s": 2.79, "highest_sound_speed_in_any_direction_in_km/s": 4.62, "lowest_sound_speed_in_any_direction_in_km/s": 2.08, "acoustic_impedance_of_a_polycrystal_in_MRayl": 41.6, "Debye_temperature_from_the_elastic_constants_in_K": 383, "least_lattice_thermal_conductivity_at_300_K_by_Cahill's_model_in_W/(m_K)": 1.01, "lattice_thermal_conductivity_at_300_K_by_Slack's_formula_in_W/(m_K)": null}, "notes_on_the_results": {"notes": ["Sound, from the elastic constants by the DFT code's PBE+D3: in a polycrystal 4.32 km/s lengthwise and 2.54 in shear, from a bulk modulus of 96.8 GPa, a shear modulus of 62.1 GPa and a density of 9.61 g/cm³. Its acoustic impedance is 41.6 MRayl.", "The three waves' speeds in km/s are 3.98, 2.91 and 2.91 along a. Over all directions they range from 2.08 to 4.62.", "Debye temperature: 383 K, from a mean speed of 2.79 km/s, which is over the single crystal's directions and weights the slowest waves most.", "Cahill's model gives 1.01 W/(m K) at 300 K for the conductivity that its lattice would have as a glass, which is roughly the least that it could have.", "In PBE+D3 it is a metal, whose electrons carry and scatter heat, so Slack's estimate is left out."]}, "run_times": {"this_calculation": ["PBE+D3 relaxation in a fixed cell for the elastic constants, 2 runs (3 atoms, 21×21×21 k-mesh, 3 steps): 9 s each on 16 vCPUs (AMD EPYC)."]}}